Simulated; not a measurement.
{"formula": "HfAl3", "space_group": "Pm-3m", "property": "electron–phonon coupling and superconductivity", "method": {"name": "Harmonic phonons and their coupling to the electrons by linear response in r²SCAN, without spin–orbit coupling, and then the isotropic Eliashberg equations, with an assumed μ* of 0.13, the conventional value (arXiv:cond-mat/9604124), which we take at the phonons' root mean square energy", "program": "dft", "known_error": "In our tests on 39 superconductors it gave 0.3 to 5.5 times the measured transition temperature, and typically 1.3 times, on 20 its λ was typically 1.5 times the value inferred from experiment, and a few metals that hardly superconduct, or don't, got transitions of up to 12 K."}, "notes": ["The mesh of phonons stands for a supercell 12 Å wide. The electrons' smearing of 0.4 eV, with which the phonons were calculated, can hide a weak charge-density wave. For the sums over the Fermi surface, the phonons and their coupling were interpolated onto a much denser mesh.", "A transition temperature of zero means that none was found down to 0.1 K.", "Our own script gets the gap at 0 K, which is Δ and not 2Δ, from the isotropic transition by Mitrović's fit, the coherence length from that gap, and the penetration depth from λ and the plasma energy, as means over directions for a crystal without defects."], "caution": "Some of these results are doubtful; see the notes after them.", "values": {"electron_phonon_coupling_lambda": 0.38, "lambda_by_the_element_that_moves": {"Hf": 0.16, "Al": 0.23}, "three_lowest_branches_share_of_lambda_percent": 43, "most_strongly_coupled_share_of_the_zone_that_gives_half_of_lambda_percent": 43, "superconducting_temperature_K": 0.26, "superconducting_temperature_at_other_mu_star_K": {"0.10": 0.69, "0.16": 0}, "superconducting_temperature_anisotropic_K": 0.36, "superconducting_temperature_by_mcmillans_formula_K": 0.31, "superconducting_temperature_by_allen_and_dynes_formula_K": 0.32, "superconducting_gap_meV": 0.04, "london_penetration_depth_nm": 32, "coherence_length_nm": 3600, "sommerfeld_coefficient_with_phonon_enhancement_mJ_per_K2_per_mol_of_formula_units": 5.1, "states_of_both_spins_at_fermi_level_per_eV_per_atom": 0.39, "plasma_energy_eV": 7.3, "root_mean_square_fermi_speed_1e6_m_per_s": 0.94, "coupling_weighted_logarithmic_mean_phonon_energy_meV": 21, "coupling_weighted_root_mean_square_phonon_energy_meV": 26, "lambda_times_mean_square_phonon_energy_meV2": 270, "phonon_energy_below_which_half_of_lambda_lies_meV": 25, "highest_phonon_energy_meV": 43}, "structure": {"cell": {"a": 4.062}, "sites": [["Hf", "1a", 0, 0, 0], ["Al", "3c", 0, 0.5, 0.5]], "relaxed_in": "r²SCAN", "starting_structure": "a calculated one from the Open Quantum Materials Database"}, "ground_state": {"method": "r²SCAN", "program": "dft", "energy_above_hull_meV_per_atom": 30, "magnetic_order": "none"}, "notes_on_the_results": {"notes": ["The anisotropic transition temperature is from equations that let the gap vary over the Fermi surface, and follow the density of states away from the Fermi level. At a quarter of that temperature, the middle 90% of the states at the Fermi level have gaps of 0.031 to 0.069 meV, a spread of 78% of their mean. With a transition under 1 K, that spread is unsure, and isn't among the values.", "With an eighth of the points on the mesh for the Fermi surface, λ comes out within 1%, and the transition within 0.1 K. The full mesh's density of states is within 3% of the converged one. The phonons' own mesh wasn't refined. The phonons were calculated directly at none of the wavevectors that would double the primitive cell, so an instability there could be missed.", "The remaining notes are on the crystal's structure and ground state.", "The crystal lies 30 meV per atom above another structure of this formula, one from the Materials Project in space group I4/mmm."]}, "run_times": {"this_property": ["r²SCAN single point (4 atoms, 128 k-points): 4 s on 4 vCPUs (AMD EPYC).", "r²SCAN relaxation, 2 runs (4 atoms): 8 s (9×9×9 k-mesh, 4 steps) and 9 s (3,456 k-points, 2 steps) on 4 vCPUs (AMD EPYC).", "r²SCAN DFPT electron–phonon coupling with its ground state, Boltzmann resistivity and Eliashberg equations (4 atoms, 9×9×9 k-mesh, 3×3×3 q-mesh, 24×24×24 fine k- and q-mesh): 2.2 min on 16 vCPUs (AMD EPYC).", "Together these used 37 vCPU-minutes."]}}